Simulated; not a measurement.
{"formula": "Cu2CdGeSe4", "space_group": "Pmn2_1", "property": "spontaneous polarisation and its reversal", "method": {"name": "r²SCAN, with a search for a non-polar structure from which the Berry phase could be followed, at 0 K", "program": "The DFT code, with our own scripts for that search", "known_error": "In our tests on eight crystals a second program repeated the reference's energy within about 4 meV per atom, but those references all had sound paths to their crystals, and lay less than 200 meV per atom above them."}, "notes": ["The reference was relaxed with its symmetry held, and is given with its own axes, origin and order of sites.", "The search went on to far references, which take a large shear, or a shift of over 1.2 Å for some atom or 0.56 Å as a root mean square.", "Of five far references that were found, DFT was given only the two that a learned potential, PET-OMat, chose after relaxing each itself. No value here is the potential's.", "References were sought only in the crystal's primitive cell. An antipolar order that needs a larger cell wasn't tried, and could lie far lower, even below the crystal.", "The remaining notes are on the crystal's structure and ground state.", "r²SCAN puts Cu's and Ag's filled d levels too high, so such a compound's gap is typically 0.6 to 1.1 eV too narrow, and can close."], "caution": "Some of these results are doubtful; see the notes after them.", "structure": {"cell": {"a": 8.102, "b": 6.891, "c": 6.62}, "sites": [["Cu", "4b", 0.2486, 0.1723, 0], ["Cd", "2a", 0, 0.3446, 0.4961], ["Ge", "2a", 0, 0.6745, 0.995], ["Se", "2a", 0, 0.3389, 0.8984], ["Se", "2a", 0, 0.7048, 0.3575], ["Se", "4b", 0.2336, 0.8463, 0.8627]], "relaxed_in": "r²SCAN", "starting_structure": "a calculated one from the Open Quantum Materials Database"}, "values": {"spontaneous_polarisation_μC_per_cm2": null, "switching_barrier_upper_bound_meV_per_atom": null, "polar_well_depth_upper_bound_meV_per_atom": null, "ideal_switching_field_upper_bound_MV_per_cm": null, "reference_energy_above_the_crystal_meV_per_atom": 209, "reference_structure": {"space_group": "Pmmn", "origin_choice": 2, "cell": {"a": 6.015, "b": 8.506, "c": 7.258}, "sites": [["Cu", "4e", 0.25, 0.5087, 0.1802], ["Cd", "2a", 0.25, 0.25, 0.655], ["Ge", "2b", 0.25, 0.75, 0.6776], ["Se", "2a", 0.25, 0.25, 0.2988], ["Se", "2b", 0.25, 0.75, 0.3412], ["Se", "4e", 0.25, 0.5143, 0.8529]]}}, "ground_state": {"method": "r²SCAN", "program": "dft", "energy_above_hull_meV_per_atom": 6, "magnetic_order": "none"}, "notes_on_the_results": {"notes": ["No polarisation or barrier is given. The reference is a non-polar structure halfway to the reversed crystal, but it has no gap, or one under 0.15 eV, in r²SCAN (whose gaps are usually too narrow). Each atom is taken straight to a nearby place of its kind in the reversed copy, so routes on which a group turns far, and most on which layers slide, aren't tried.", "With no path to it, a reference this high says little of how firmly the crystal is polar, and no depth is given for the polar well.", "A far one, in space group Pmna, lies 197 meV per atom above the crystal. It gives no polarisation, since it has no gap, or one under 0.15 eV, in r²SCAN (whose gaps are usually too narrow).", "A far one, in space group I4/mmm, lies 222 meV per atom above the crystal. It gives no polarisation, since it has no gap, or one under 0.15 eV, in r²SCAN (whose gaps are usually too narrow)."]}, "run_times": {"this_property": ["r²SCAN relaxation, 7 runs (16 atoms): from 21 s (128 k-points, 6 steps) to 41 s (54 k-points, 13 steps) on 16 vCPUs (Intel Xeon), summing to 4.0 min.", "r²SCAN single point, 2 runs (16 atoms): 22 s (256 k-points) and 28 s (240 k-points) on 16 vCPUs (Intel Xeon).", "r²SCAN single point (16 atoms, 294 k-points): 25 s on 4 vCPUs (AMD EPYC).", "The learned potential PET-OMat, screening of polarisation-switching paths (16 atoms, 5 paths): 19 s on 4 vCPUs (Intel Xeon).", "Together these used 80 vCPU-minutes."]}}